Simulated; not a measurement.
{"formula": "GaGeTe", "space_group": "R-3m", "property": "refractive index and optical absorption", "method": {"name": "r²SCAN+rVV10 by independent particles, moved to HSE06's gap, without excitons, local fields, phonons or spin–orbit coupling", "program": "dft", "known_error": "In our tests on 54 crystals with direct gaps over 1.2 eV, it missed the refractive index measured below the gap by 3% on average, while Abbe numbers were about a quarter too high, and absorption near the edge was often only half the measured."}, "notes": ["Local fields would lower the index and the absorption most for light polarised perpendicular to its layers. In our tests on four layered semiconductors, that index less the one within the layers was 0.2 to 0.6 too high, so a large birefringence may be half the real one, and a small one many times too small or of the wrong sign. If p, d or f levels of Te form a band edge, spin–orbit coupling mixes them, which can brighten a weak or forbidden transition, though not one that parity forbids, and can shrink the spread between polarisations.", "Coordinates of k are in the reciprocal axes of the conventional cell.", "The remaining notes are on the crystal's structure and ground state.", "Without spin–orbit coupling, a narrow gap in r²SCAN+rVV10 of a compound of Sb, Te, Hg or Tl can be too wide as well as too narrow."], "caution": "Some of these results are doubtful; see the notes after them.", "values": {"refractive_index_at_long_wavelengths": 3.24, "electronic_permittivity": 10.5, "refractive_index_at_589_nm": 3.71, "refractive_index_at_589_nm_by_polarisation": {"across c": 3.71, "along c": 3.73}, "birefringence_at_long_wavelengths": 0.108, "birefringence_at_589_nm": 0.017, "abbe_number": null, "onset_of_direct_absorption_at_1_per_μm_eV": 1.65, "onset_above_band_gap_eV": 0.75, "onset_of_direct_absorption_at_10_per_μm_eV": 2.52, "direct_absorption_at_589_nm_per_μm": 6.2, "efficiency_of_an_ideal_solar_cell_0.5_μm_thick_by_direct_absorption_percent": 17.1}, "structure": {"cell": {"a": 4.05, "c": 35.077}, "sites": [["Ga", "6c", 0, 0, 0.2472], ["Ge", "6c", 0, 0, 0.178], ["Te", "6c", 0, 0, 0.3835]], "relaxed_in": "r²SCAN+rVV10", "starting_structure": "a calculated one from the Materials Project"}, "ground_state": {"method": "r²SCAN+rVV10", "program": "dft", "energy_above_hull_meV_per_atom": 0, "magnetic_order": "none"}, "notes_on_the_results": {"notes": ["Every transition is moved up by 0.37 eV, which makes the least direct gap 0.90 eV, as in HSE06. That is also its band gap.", "The transition across r²SCAN+rVV10's least direct gap, at the zone-boundary point k = (0, 0, 1.5), is weak: its Kane energy 2|p|²/m is 1.0 eV, as a mean over polarisations (0.00 across c and 3.0 along c). The first transition at that point whose mean Kane energy is 1 eV or more lies 0.62 eV higher.", "Direct absorption that is under 1 per μm, but can still matter in a thick piece, begins at the least direct gap of 0.90 eV.", "Some polarisation reaches 1 per μm at 1.52 eV, and at 1.68 eV all of them do, a spread of 0.16 eV. By axis, it is first reached at 1.68 eV across c and 1.52 eV along c.", "Up to 8 eV, the mean ε₂, smoothed, has a peak of 20 at 4.3 eV.", "Light of 589 nm lies above the direct gap, so the index there is the real part of a complex one, which we haven't tested and which can change fast with the wavelength. The mean index rises by 0.5787 from 656 to 486 nm, for an Abbe number of 4.7, which doesn't count, since the crystal absorbs at or near those wavelengths.", "Sunlight (AM1.5G) offers 52.1 mA/cm² above the band gap of 0.90 eV, of which a film 500 nm thick on a mirror, with no reflection at its front, absorbs 31.1. With only the radiative loss of a perfect absorber with that gap, a film's efficiency would be 17.1%.", "Spin–orbit coupling, which is left out, narrows the least direct gap by 0.09 eV, and may move the onsets by as much.", "The onsets share the error of HSE06's gap. In our tests on 27 semiconductors to which it gave under 1 eV, HSE06 missed the measured gap by 0.2 eV on average."]}, "run_times": {"this_property": ["HSE06 single point with band energies (6 atoms, 100 k-points, bands at 2 k-points): 7.2 min on 16 vCPUs (AMD EPYC).", "r²SCAN+rVV10 single point with independent-particle optics, 2 runs (6 atoms, 196 k-points): 12 s (1 k-point for the optics, 10 empty bands) and 3.3 min (31 empty bands) on 4 vCPUs.", "Together these used 2.2 vCPU-hours."]}}